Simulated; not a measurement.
{"formula": "Ca2CoF7", "space_group": "Pnma", "property": "orbital make-up of the electronic states", "method": {"name": "r²SCAN+U (U = 2.3 eV on Co), with Löwdin's projections of the states", "program": "our DFT code", "known_error": "In our tests on eleven compounds of Cr to Ni, VASP's U, which acts on other orbitals than our DFT code's, gave the d states 1 to 9 points more of the valence edge, in one made the lowest empty state another band's, and moved the d states' centre up by up to 0.4 eV and the anion's p down by up to 0.6 in the five where those were compared, while another choice of orbitals often changes a share by 10 to 60% of itself."}, "notes": ["Our DFT code projects the states on free atoms' orbitals, made orthogonal by Löwdin's method, and our own script averages over energy, so counts and shares are approximate.", "A shell's centre is the mean energy of the middle 80% of its filled states, over all its element's atoms, and its marks are the means around their 10% and 90% points. Its count includes its share of the bonds, so a formally empty shell has one too.", "What a shell has below the lowest energy that is counted, as in the 2s bands of N, O and F, is left out, so its count can be short.", "Energies are from the valence-band top, and states are counted down to −12 eV. A shell may have gaps between its marks, so its centre is a mean and needn't be a level. Weight in a distant band can pull a mark far out, and the centre too.", "The U lowers the filled states of the shell that it acts on and raises the empty ones, so these figures depend on its size.", "The shares of the highest filled and the lowest empty state are means over any states that are degenerate with them. Those within 0.3 eV can differ, since a flatter band nearby can outweigh that state.", "The rest of the states lies in shells that aren't named, such as most elements' outer s, or in no orbital, as between the atoms. Most metals' empty p shells aren't projected on, so their neighbours' counts and shares take in part of that weight.", "The empty d shell of Ca is projected on for the shares, and not for the counts.", "The d shell of Ca is wide enough to take in part of the neighbours' states, so its weight in the filled states can be too high.", "The remaining notes are on the crystal's structure and ground state.", "In our tests on five chlorides and bromides, the gap in r²SCAN with a U was up to 1.5 eV too narrow. We have tested no fluoride, whose gap may be several eV too narrow.", "r²SCAN+U can choose the wrong magnetic order, or give one to a crystal that really has none."], "caution": "The crystal's structure or ground state is in some doubt; see the notes after the results.", "structure": {"cell": {"a": 7.802, "b": 7.07, "c": 9.732}, "sites": [["Ca", "4c", 0.1228, 0.25, 0.2452], ["Ca", "4c", 0.3127, 0.25, 0.8958], ["Co", "4c", 0.3218, 0.25, 0.5569], ["F", "4c", 0.0462, 0.25, 0.0121], ["F", "4c", 0.1028, 0.25, 0.6263], ["F", "4c", 0.3779, 0.25, 0.1281], ["F", "8d", 0.1152, 0.5667, 0.1953], ["F", "8d", 0.2522, 0.0667, 0.4184]], "relaxed_in": "r²SCAN+U (U = 2.3 eV on Co)", "starting_structure": "a guess, made by putting other elements into another crystal's structure, and relaxing or resizing it with learned potentials"}, "values": {"filled_shells": {"Co 3d": {"electrons_per_atom": 6.6, "centre_eV": -4.11, "lower_mark_eV": -6.2, "upper_mark_eV": -0.2}, "F 2p": {"electrons_per_atom": 5.7, "centre_eV": -1.8, "lower_mark_eV": -3.6, "upper_mark_eV": -0.7}}, "shares_within_0.3_eV_of_the_valence_band_top_percent": {"F 2p": 63, "Co 3d": 35, "Ca 3d": 1, "the rest": 2}, "shares_within_0.3_eV_of_the_conduction_band_bottom_percent": {"Co 3d": 88, "F 2p": 11}, "shares_of_the_highest_filled_state_percent": {"Co 3d": 50, "F 2p": 48, "Ca 3d": 1, "the rest": 1}, "shares_of_the_lowest_empty_state_percent": {"Co 3d": 89, "F 2p": 10, "Ca 3d": 1}}, "ground_state": {"method": "r²SCAN+U", "program": "our DFT code", "energy_above_hull_meV_per_atom": 16, "magnetic_order": "antiferromagnetic"}, "notes_on_the_results": {"notes": ["The remaining notes are on the crystal's structure and ground state.", "The electrons with a U may settle in several states, and this is the lowest that a search found in this cell."]}, "run_times": {"this_property": ["Our DFT code, r²SCAN+U single point with density of states, 2 runs (40 atoms, 48 k-points, 336-point k-mesh for the density of states, spin-polarised): 12 to 14 min each on 16 vCPUs (AMD EPYC).", "Of these, the runs added for the analysis of the shells (methods run: r²SCAN+U) used 3.6 vCPU-hours.", "Of these, the runs added for the analysis of the band edges (methods run: r²SCAN+U) used 3.1 vCPU-hours.", "A calculation may also rest on runs that weren't added for it."]}}